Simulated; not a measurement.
{"title": "A matched pair for the selective deposition of HfO₂: HfCp(OMe)₃, with AcOH as the inhibitor, on W(110) and on SiO₂", "precursor": "HfCp(OMe)₃ [(cyclopentadienyl)trimethoxohafnium]", "inhibitor": "AcOH [acetic acid]", "co-reactant": "H₂O [water]", "series": ["Selective deposition: each precursor, after AcOH [acetic acid], on two surfaces. The first is bare W(110), and the second is amorphous SiO₂ with 4.1 OH per nm²", "Selective deposition: HfCp(OMe)₃ [(cyclopentadienyl)trimethoxohafnium], after each inhibitor, on two surfaces. The first is bare W(110), and the second is amorphous SiO₂ with 4.1 OH per nm²"], "method": "Plane-wave PAW DFT, on periodic slabs. Learned potentials quenched any glass and proposed the poses and paths, and r²SCAN+rVV10 refined the lowest, so it gives the structures, bond lengths and charges. The other functionals' energies are single points on those structures, with hybrids only where the slab has a gap. A lower pose or path may exist, and only a few sorts of first reaction were searched. On a layer those were up to three sorts at what is left of the surface, and one attack on the inhibitor.", "known_errors": "Such calculations failed our test of whether they predict a measured selectivity. A kinetic rule, which we fixed beforehand, turned their energies into a call of growth on one surface, on the other, or with no selectivity. It was right for 22 of 50 published cases (44%), where always saying “no selectivity” is right for 25. Of the 25 selective cases it got 6 and had 3 backwards, and it called 9 of the other 25 selective. Where all the functionals agreed it was right for 19 of 38. On 24 further cases it got 11, as does that same guess. This tests the slabs, the energies and that rule together, and says nothing of any one energy's accuracy. The simpler comparisons of rates that are given here weren't tested themselves, and neither they nor the methods' agreement should be read as a forecast of whether or where a film grows. Each surface is one small, ideal patch, which is taken to stay as it is. A rate is that of the most reactive site that was found, however scarce, so a face with few such sites can seem as reactive as one with many. Steps, grain boundaries, dirt, later reactions, the precursor's decomposition in the gas and the growth of nuclei are left out, so a ratio of first steps' rates isn't a film's selectivity. This method's transition states missed our check against measurements: r²SCAN+rVV10 put 18 of 19, mostly of small molecules on silicon and metals, lower against the gas than experiments do, and was off by 0.38 eV on average (76% of their mean size, or 3.7 decades in a rate at 250 °C), and rev-vdW-DF2 by 0.30 eV (59%). A second check judged r²SCAN+rVV10's mean errors by pass marks that we fixed beforehand. Its measurements are mostly of small molecules, and its desorptions mostly of weakly bound ones, near 200 K. The 55 free-energy barriers to desorption from metals were 22% off, mostly too high, which passes, but is no better than guessing one value for all (rev-vdW-DF2 was 30% off, mostly too low, and misses). Without Au and Ag r²SCAN+rVV10's error is 32%, which would miss. The 31 on bare oxides and graphite were 18% off, which passes (rev-vdW-DF2 was 29% off, and misses). The 20 prefactors of desorption were 1.5 decades off, mostly too high, which only just passes, but is no better than guessing one value for all. The 16 free-energy barriers to a first reaction on metals were 26% off, mostly too low, which misses (rev-vdW-DF2 was 26% off, mostly too low, and misses). The 14 free-energy barriers to a layer's decomposition on metals were 51% off, mostly too high, which misses, and is no better than guessing one value for all (rev-vdW-DF2 was 50% off, and misses). The worst was four times too high, in a perfect layer that left its fragments no free site, and 3 more layers gave no value. The 10 chances that a precursor reacts at a collision were 4.2 decades off, too high in 8, which misses, and is no better than guessing one value for all (rev-vdW-DF2 was 4.0 decades off, too high in 8, and misses). About half of those references are our estimates from the dose that saturates a face, whereas the calculation is for its best site. The 12 chances that H₂ or CH₄ reacts at a collision with a metal were 1.6 decades off, too high in 12, which passes (rev-vdW-DF2 was 1.0 decades off, too high in 10, and passes). The 43 full layers' densities were 27% off, which misses. On metals the outcome was right for 42 of 43 molecules that react on heating, and 18 of 27 that leave whole, which misses. Another 5 of its slowest cases hadn't ended. No rate was checked for a precursor of Mo, Ru or Hf, on a native oxide, or for any precursor on a layer. The SiO₂ slab isn't in its lowest form. The values here count from the slab as it was prepared, unless they say otherwise.", "definitions": "Energies are electronic ones, in eV, with no zero-point term. A binding energy, a top and a reaction energy count from the surface and the molecule apart, and are negative where they lie lower. A reaction's top is its highest saddle, or what stands in for one, and its products may lie higher still. Its barrier is that top above the whole molecule's bound state, as it's given. No barrier was searched between that state and the gas or a path's start, so the desorption barrier is taken as the binding's size. A reaction's values are those of the site where its path was followed, and its product may lie lower at another. A table of the fastest reaction's rates takes each method's own fastest at each temperature. But on a layer each reaction's way in from the gas was followed too, and gives the top where it's the harder step. A layer's loss counts from the intact layer, with any co-reactant apart. It's that of one of the better-held molecules, so a weaker one may go sooner, and the last ones later. A method that has no value for it is given r²SCAN+rVV10's in the fates. Those and the uptakes are a freshly dosed layer's, before any co-reactant. A star marks what is bound to the surface, and ·H a molecule or ligand that has taken up a hydrogen.", "rates": {"about": "Rates are by transition-state theory, from each named method's energies on r²SCAN+rVV10's structures, with a value for each temperature. The spread is the range of the methods' logarithms. rev-vdW-DF2 and optB88-vdW are close kin, so their agreement shows little. Gases are ideal, with their translation, rigid rotation, symmetry number and spin. Calculated vibrations are r²SCAN+rVV10's harmonic ones, of the whole molecule and of the surface's light atoms that it engages. A small imaginary one counts as real, and any under 50 cm⁻¹ is raised to that. Estimated vibrations come from a rule of ours, which turns a gas's rigid motions into soft vibrations and is fitted to calculated ones, so their prefactors are only typical ones. On 919 calculated states, most of them outside that fit, it misses the free energy's thermal part by 12% on average (about 13-fold in a rate at 280 °C), and by far more with bulky ligands, so it's shifted to match a like calculated state where there is one. For a bulky precursor that is bonded or reacting on an insulator's layer, that shift instead comes from fits of ours to how tightly its structure is held, made on about 4,000 calculated states. With each face left out in turn, they miss those states' thermal part by 5% on average (about threefold in a rate at 250 °C). They're less sure in the most crowded states, and at a top that is no saddle. On a conductor's layer the same fits are used, and are less sure, since they were made on insulators. They're corrected there by half of their mean miss on the clean face, for that precursor or else for others. Every site is taken to cover 0.2 nm², to match the calculated one, to ignore its neighbours and to trap each molecule that strikes it while it's empty. Desorption follows from that by detailed balance. “At once” marks a constant over kT/h, about 10¹³ s⁻¹, where this theory fails and no spread is given. A reaction's rate is how fast an unreacted site is converted for good, if that were its only reaction. A product can fall back until its by-product leaves, or until a further step uses it up, which is assumed to take a second. Only the time that a site spends unreacted is counted, so a rate can exceed that step's. A layer's group that leaves as a molecule counts as lost only once it's in the gas. An H atom that splits off an arriving molecule on a metal is assumed not to return. The rate includes the wait for a molecule, so it can't exceed the collisions, and methods that all reach that limit may still differ on the barrier. Tunnelling, other conformers and a weakly bound molecule's free gliding are left out, so the spread isn't the whole error. These are single steps on an ideal face, and not rates of growth.", "celsius": [150, 250, 350], "pressures_Pa": {"precursor": 10, "inhibitor": 100, "co-reactant": 100}}, "surfaces": {"W(110)": {"is": "bare W(110)", "work_function_eV": {"r²SCAN+rVV10": 4.99}}, "SiO₂": {"is": "amorphous SiO₂ with 4.1 OH per nm²", "note": "This is one patch of 1.5 nm² of one glass, whose sites differ from each other and from other patches'. It has strained small rings, and hollows about 5 Å deep.", "slab's_band_edges_from_the_vacuum_eV": {"r²SCAN+rVV10": {"highest_filled": -8.15, "lowest_empty": -1.93}, "HSE06-D3(BJ)": {"highest_filled": -9.09, "lowest_empty": -1.75}}}}, "precursor_on_the_clean_surfaces": {"W(110)": {"whole_molecule": {"held_by": "4 bonds between its Hf and the face's W and 3 bonds between its O and the face's W", "shortest_distances_Å": {"its Hf to the face's W": 2.79, "its O to the face's W": 2.05}, "its_most_stretched_bond": "Hf–O, by 14%", "bader_charge_of_the_bound_molecule_e": -0.52, "binding_energy_eV": {"r²SCAN+rVV10": -3.86, "rev-vdW-DF2": -3.3, "optB88-vdW": -3.37, "spread": "0.56 eV (15%)"}, "vibrations": "calculated", "desorption": {"log10_prefactor_per_second_at_250_C": 23.2, "log10_rate_constant_per_second": {"r²SCAN+rVV10": [-21.8, -13.2, -7.4], "rev-vdW-DF2": [-15.2, -7.9, -2.9], "optB88-vdW": [-16.0, -8.5, -3.5], "spread": [6.6, 5.3, 4.5]}}}, "fastest_reaction_by_r²SCAN+rVV10_at_250_C": {"equation": "HfCp(OMe)₃ → HfC₈H₁₂O₃* + H* + H*, in which further bonds part too", "sort": "scission of one of its C–H bonds", "lengths_at_its_top_Å": {"C–H, parting": 1.32}, "bader_charge_of_the_gas's_atoms_at_its_end_e": -2.83, "barrier_eV": {"r²SCAN+rVV10": 0.56, "rev-vdW-DF2": 0.63, "optB88-vdW": 0.94, "spread": "0.38 eV (68%)"}, "top_eV": {"r²SCAN+rVV10": -3.29, "rev-vdW-DF2": -2.67, "optB88-vdW": -2.44, "spread": "0.85 eV (26%)"}, "reaction_energy_eV": {"r²SCAN+rVV10": -6.22, "rev-vdW-DF2": -5.36, "optB88-vdW": -5.14, "spread": "1.08 eV (17%)"}, "vibrations": "calculated and estimated", "log10_prefactor_per_second_at_250_C": 11.9, "notes_on_the_results": {"doubts": ["Bonds other than its own changed too, and the energies include that."]}}, "log10_rate_of_the_fastest_reaction_per_site_per_second": {"r²SCAN+rVV10": [4.1, 4.1, 4.1], "rev-vdW-DF2": [4.1, 4.1, 4.1], "optB88-vdW": [3.8, 4.1, 4.1], "spread": [0.3, 0.0, 0.0]}, "other_reactions": [{"equation": "HfCp(OMe)₃ → Hf(C₅H₅)(OMe)₂* + OMe*", "r²SCAN+rVV10": {"reaction_energy_eV": -4.01}, "notes_on_the_results": {"doubts": ["At 250 °C its product mostly falls back."]}}, {"equation": "HfCp(OMe)₃ → Hf(OMe)₃* + C₅H₅*", "doubts": ["Some of these results are doubtful; see the notes after them."], "r²SCAN+rVV10": {"reaction_energy_eV": -4.22}, "notes_on_the_results": {"doubts": ["Its reaction energy is that of a lower form of the product, to which no way was calculated."]}}]}, "SiO₂": {"cell": "1.45 nm², 101 atoms before the gas, 1×1 k-points and 540 eV", "whole_molecule": {"held_by": "2 hydrogen bonds between its O and the face's H", "shortest_distances_Å": {"its O to the face's H": 1.59}, "its_most_stretched_bond": "Hf–O, by 3%", "bader_charge_of_the_bound_molecule_e": 0.09, "binding_energy_eV": {"r²SCAN+rVV10": -1.45, "rev-vdW-DF2": -1.36, "optB88-vdW": -1.67, "HSE06-D3(BJ)": -1.58, "ωB97M-V": -1.44, "spread": "0.31 eV (21%)"}, "vibrations": "calculated", "desorption": {"log10_prefactor_per_second_at_250_C": 22.1, "log10_rate_constant_per_second": {"r²SCAN+rVV10": [6.0, 9.1, 11.1], "rev-vdW-DF2": [7.1, 10.0, 11.9], "optB88-vdW": [3.4, 7.0, 9.4], "HSE06-D3(BJ)": [4.4, 7.8, 10.1], "ωB97M-V": [6.1, 9.2, 11.2], "spread": [3.7, 3.0, 2.5]}}}, "fastest_reaction_by_r²SCAN+rVV10_at_250_C": {"equation": "O–H* + HfCp(OMe)₃ → O–Hf(C₅H₅)(OMe)₂* + MeOH", "sort": "exchange of its OMe with the face's O–H", "lengths_at_its_top_Å": {"O–H, parting": 1.1, "H–O, forming": 1.33, "Hf–O, forming": 2.29}, "barrier_eV": {"r²SCAN+rVV10": 0.31, "rev-vdW-DF2": 0.36, "optB88-vdW": 0.4, "HSE06-D3(BJ)": 0.41, "ωB97M-V": 0.37, "spread": "0.10 eV (32%)"}, "top_eV": {"r²SCAN+rVV10": -1.14, "rev-vdW-DF2": -1.0, "optB88-vdW": -1.27, "HSE06-D3(BJ)": -1.17, "ωB97M-V": -1.08, "spread": "0.27 eV (24%)"}, "reaction_energy_with_the_by_product_in_the_gas_eV": {"rev-vdW-DF2": -1.07, "optB88-vdW": -1.27, "HSE06-D3(BJ)": -1.31, "ωB97M-V": -1.18}, "desorption_barrier_of_the_by_product_eV": {"r²SCAN+rVV10": 0.64, "rev-vdW-DF2": 0.51, "optB88-vdW": 0.62, "HSE06-D3(BJ)": 0.51, "ωB97M-V": 0.64, "spread": "0.13 eV (20%)"}, "vibrations": "calculated", "log10_prefactor_per_second_at_250_C": 12.6}, "log10_rate_of_the_fastest_reaction_per_site_per_second": {"r²SCAN+rVV10": [4.1, 4.1, 3.5], "rev-vdW-DF2": [4.1, 3.8, 2.5], "optB88-vdW": [4.1, 4.1, 4.0], "HSE06-D3(BJ)": [4.1, 4.1, 3.7], "ωB97M-V": [4.1, 4.0, 3.1], "spread": [0.0, 0.3, 1.5]}, "other_reactions": [{"equation": "O–H* + HfCp(OMe)₃ → O–Hf(OMe)₃* + CpH", "r²SCAN+rVV10": {"reaction_energy_with_the_by_product_in_the_gas_eV": -0.88}}]}}, "inhibitor_on_the_clean_surfaces": {"W(110)": {"doubts": ["Some of these results are doubtful; see the notes after them."], "whole_molecule": {"held_by": "1 bond between its C and the face's W and 3 bonds between its O and the face's W", "shortest_distances_Å": {"its C to the face's W": 2.2, "its O to the face's W": 2.11}, "its_most_stretched_bond": "C–O, by 21%", "bader_charge_of_the_bound_molecule_e": -1.06, "binding_energy_eV": {"r²SCAN+rVV10": -2.12, "rev-vdW-DF2": -1.82, "optB88-vdW": -1.83, "spread": "0.30 eV (14%)"}, "vibrations": "calculated", "desorption": {"log10_prefactor_per_second_at_250_C": 18.9, "log10_rate_constant_per_second": {"r²SCAN+rVV10": [-5.9, -1.2, 2.0], "rev-vdW-DF2": [-2.4, 1.7, 4.5], "optB88-vdW": [-2.5, 1.6, 4.4], "spread": [3.5, 2.9, 2.5]}}}, "fastest_reaction_by_r²SCAN+rVV10_at_250_C": {"equation": "AcOH → OAc* + H*, by O–H scission", "sort": "scission of its O–H bond", "lengths_at_its_top_Å": {"O–H, parting": 1.28}, "bader_charge_of_the_gas's_atoms_at_its_end_e": -1.18, "reaction_energy_eV": {"r²SCAN+rVV10": -3.07, "rev-vdW-DF2": -2.72, "optB88-vdW": -2.76, "spread": "0.35 eV (11%)"}, "vibrations": "calculated and estimated", "log10_prefactor_per_second_at_250_C": 15.1}, "other_reactions": [{"equation": "AcOH → C₂H₃O₂* + H*, by C–H scission", "doubts": ["Some of these results are doubtful; see the notes after them."], "r²SCAN+rVV10": {"reaction_energy_eV": -2.24}, "notes_on_the_results": {"doubts": ["Its reaction energy is that of a lower form of the product, to which no way was calculated."]}}], "notes_on_the_results": {"doubts": ["The bound molecule has a bond far longer than in the gas (C–O, by 21%), so it's only loosely called whole."]}}, "SiO₂": {"cell": "1.45 nm², 101 atoms before the gas, 1×1 k-points and 540 eV", "whole_molecule": {"held_by": "2 hydrogen bonds between its O and the face's H and 1 hydrogen bond between its H and the face's O", "shortest_distances_Å": {"its O to the face's H": 1.74, "its H to the face's O": 1.82}, "bader_charge_of_the_bound_molecule_e": 0.03, "binding_energy_eV": {"r²SCAN+rVV10": -1.1, "rev-vdW-DF2": -1.05, "optB88-vdW": -1.18, "HSE06-D3(BJ)": -1.12, "ωB97M-V": -1.06, "spread": "0.13 eV (12%)"}, "vibrations": "calculated", "desorption": {"log10_prefactor_per_second_at_250_C": 17.8, "log10_rate_constant_per_second": {"r²SCAN+rVV10": [5.9, 8.2, 9.7], "rev-vdW-DF2": [6.5, 8.7, 10.1], "optB88-vdW": [4.9, 7.4, 9.0], "HSE06-D3(BJ)": [5.7, 8.0, 9.6], "ωB97M-V": [6.4, 8.6, 10.0], "spread": [1.6, 1.3, 1.1]}}}, "fastest_reaction_by_r²SCAN+rVV10_at_250_C": {"equation": "OH* + AcOH → OAc* + H₂O", "sort": "condensation of its O–H with the face's O–H group", "lengths_at_its_top_Å": {"O–H, parting": 1.17, "Si–O, parting": 1.78, "H–O, forming": 1.22, "Si–O, forming": 1.84}, "reaction_energy_with_the_by_product_in_the_gas_eV": {"r²SCAN+rVV10": 0.02, "rev-vdW-DF2": 0.08, "optB88-vdW": -0.01, "HSE06-D3(BJ)": 0.03, "ωB97M-V": -0.02, "spread": "0.10 eV"}, "the_same_with_the_product_settled_to_a_lower_form_which_the_rates_do_not_use_eV": {"r²SCAN+rVV10": -0.14, "rev-vdW-DF2": -0.14, "optB88-vdW": -0.2, "HSE06-D3(BJ)": -0.17, "ωB97M-V": -0.16, "spread": "0.06 eV (43%)"}, "desorption_barrier_of_the_by_product_eV": {"r²SCAN+rVV10": 0.55, "rev-vdW-DF2": 0.53, "optB88-vdW": 0.59, "HSE06-D3(BJ)": 0.54, "ωB97M-V": 0.48, "spread": "0.11 eV (20%)"}, "vibrations": "calculated", "log10_prefactor_per_second_at_250_C": 12.2}, "other_reactions": [{"equation": "AcOH → OAc* + H*, by O–H scission, opening one of the face's Si–O bonds", "doubts": ["Its top is the highest structure on the lowest way through all that DFT's search calculated, and may be no true saddle.", "Some of these results are doubtful; see the notes after them."], "r²SCAN+rVV10": {"reaction_energy_eV": -0.92}, "notes_on_the_results": {"doubts": ["At 250 °C its product mostly falls back.", "Its top has no imaginary vibration among the atoms that were moved, so it's very flat, or needs more of the face to move."]}}]}}, "inhibitor_layers": {"W(110)": {"molecules_in_the_cell": 11, "molecules_per_nm2": 7.4, "height_Å": 4.7, "bonds_to_the_face": {"O–W": {"for_each_molecule": 1.9, "mean_Å": 2.08}}, "share_of_the_face_hidden_from_above": 0.98, "widest_opening_from_above_Å": 0.5, "widest_opening_with_one_missing_Å": 0.9, "energy_of_adding_the_first_eV": {"r²SCAN+rVV10": -2.27, "rev-vdW-DF2": -2.1, "optB88-vdW": -2.2, "spread": "0.17 eV (7%)"}, "loss_by_heat": {"equation": "C₂H₃O₂* → C₂H₃O* + O*", "doubts": ["An acid's layer on a metal may also decompose by C–H scission, which wasn't searched, and so may go far sooner than this.", "Some of these results are doubtful; see the notes after them."], "top_eV": {"r²SCAN+rVV10": 2.2, "rev-vdW-DF2": 2.13, "optB88-vdW": 2.17, "spread": "0.07 eV (3%)"}, "reaction_energy_eV": {"r²SCAN+rVV10": 2.0, "rev-vdW-DF2": 1.94, "optB88-vdW": 1.96, "spread": "0.06 eV (3%)"}, "vibrations": "calculated and estimated", "log10_rate_of_crossing_its_top_per_molecule_per_second": {"r²SCAN+rVV10": [-12.4, -7.5, -4.1], "rev-vdW-DF2": [-11.5, -6.8, -3.5], "optB88-vdW": [-12.0, -7.2, -3.9], "spread": [0.9, 0.7, 0.6]}, "notes_on_the_results": {"doubts": ["By r²SCAN+rVV10 at 250 °C its product mostly falls back, so its rate of crossing is an upper limit on its decomposing by this path.", "In C₂H₃O₂* → C₂H₃O* + O* nothing was followed to the gas. Its products lie where the path ended, which may be far above their lowest places. So the molecule may decompose nearly as fast as it crosses that top.", "The layer is crowded, in that its weakest molecule gains 1.5 eV less than a lone one in r²SCAN+rVV10. Any one molecule's loss can relieve that, so a fast loss may only thin the layer."]}}, "loss_by_H₂O": {"equation": "C₂H₃O₂* + H₂O → AcOH + OH*", "doubts": ["Some of these results are doubtful; see the notes after them."], "top_eV": {"r²SCAN+rVV10": 1.99, "rev-vdW-DF2": 2.13, "optB88-vdW": 2.13, "spread": "0.14 eV (7%)"}, "reaction_energy_with_the_by_product_in_the_gas_eV": {"r²SCAN+rVV10": 1.15, "optB88-vdW": 1.14}, "the_same_with_the_product_settled_to_a_lower_form_which_the_rates_do_not_use_eV": {"r²SCAN+rVV10": 0.74, "rev-vdW-DF2": 0.55, "optB88-vdW": 0.64, "spread": "0.19 eV (26%)"}, "vibrations": "calculated", "log10_rate_per_molecule_per_second": {"r²SCAN+rVV10": [-23.5, -18.8, -15.6], "rev-vdW-DF2": [-25.2, -20.2, -16.8], "optB88-vdW": [-25.2, -20.1, -16.7], "spread": [1.7, 1.4, 1.2]}, "notes_on_the_results": {"doubts": ["Its saddle is DFT's version of a proposed path's top, and wasn't joined to the reactants and the product, so a higher one may lie on the way.", "The layer is crowded, in that its weakest molecule gains 1.5 eV less than a lone one in r²SCAN+rVV10. Any one molecule's loss can relieve that, so a fast loss may only thin the layer."]}}}, "SiO₂": {"form": "a layer of C₂H₃O₂ from AcOH, held by O–Si bonds, in place of some of the face's OH (AcOH + OH* → C₂H₃O₂* + H₂O)", "molecules_in_the_cell": 5, "molecules_per_nm2": 3.4, "height_Å": 2.2, "bonds_to_the_face": {"O–Si": {"for_each_molecule": 1.0, "mean_Å": 1.65}}, "hydrogen_bonds": {"the face's O–H to its O": {"for_each_molecule": 0.2, "mean_Å": 1.73}}, "share_of_the_face_hidden_from_above": 0.6, "widest_opening_from_above_Å": 4.5, "widest_opening_with_one_missing_Å": 7.0, "face's_protons_left_in_the_cell": {"O–H": 1}, "energy_of_adding_the_first_eV": {"r²SCAN+rVV10": -0.14, "rev-vdW-DF2": -0.14, "optB88-vdW": -0.2, "HSE06-D3(BJ)": -0.17, "ωB97M-V": -0.16, "spread": "0.06 eV (43%)"}, "loss_by_heat": {"equation": "C₂H₃O₂* + H* → AcOH", "doubts": ["Some of these results are doubtful; see the notes after them."], "top_eV": {"r²SCAN+rVV10": 1.04, "rev-vdW-DF2": 0.92, "optB88-vdW": 0.96, "ωB97M-V": 1.04}, "reaction_energy_with_the_by_product_in_the_gas_eV": {"r²SCAN+rVV10": 1.58, "rev-vdW-DF2": 1.35, "optB88-vdW": 1.54, "HSE06-D3(BJ)": 1.57, "ωB97M-V": 1.6, "spread": "0.25 eV (16%)"}, "vibrations": "calculated", "log10_rate_per_molecule_per_second": {"r²SCAN+rVV10": [0.2, 3.3, 5.2], "rev-vdW-DF2": [2.6, 4.8, 6.3], "optB88-vdW": [0.8, 3.9, 5.8], "HSE06-D3(BJ)": [0.0, 2.8], "ωB97M-V": [0.0, 3.3, 5.2]}, "notes_on_the_results": {"doubts": ["The step C₂H₃O₂* + H* → AcOH uses up a cell's 1 remaining acidic H, so by itself it can take at most 1 of its 5 molecules, and only thins the layer.", "The layer is crowded, in that its weakest molecule gains 0.3 eV less than a lone one in r²SCAN+rVV10. Any one molecule's loss can relieve that, so a fast loss may only thin the layer."]}}, "loss_by_H₂O": {"equation": "C₂H₃O₂* + H₂O → AcOH + OH*", "doubts": ["Some of these results are doubtful; see the notes after them."], "top_eV": {"r²SCAN+rVV10": -0.09, "rev-vdW-DF2": -0.03, "optB88-vdW": -0.02, "HSE06-D3(BJ)": 0.04, "ωB97M-V": 0.1, "spread": "0.19 eV"}, "reaction_energy_with_the_by_product_in_the_gas_eV": {"r²SCAN+rVV10": 0.1, "rev-vdW-DF2": 0.1, "optB88-vdW": 0.23, "HSE06-D3(BJ)": 0.15, "ωB97M-V": 0.18, "spread": "0.13 eV (130%)"}, "vibrations": "calculated", "log10_rate_per_molecule_per_second": {"r²SCAN+rVV10": [2.2, 2.0, 1.9], "rev-vdW-DF2": [1.5, 1.4, 1.3], "optB88-vdW": [1.3, 1.3, 1.2], "HSE06-D3(BJ)": [0.7, 0.7, 0.8], "ωB97M-V": [-0.1, 0.1, 0.3], "spread": [2.3, 1.9, 1.6]}, "notes_on_the_results": {"doubts": ["One of its bonds parts where no saddle was located, so its saddle is that of another stage.", "The layer is crowded, in that its weakest molecule gains 0.3 eV less than a lone one in r²SCAN+rVV10. Any one molecule's loss can relieve that, so a fast loss may only thin the layer."]}}}}, "precursor_on_a_full_layer": {"W(110)": {"cell": "1.48 nm², with 161 atoms in the slab and its layer, 2×2 k-points and a cutoff of 540 eV", "not_searched": ["The clean face's reaction HfCp(OMe)₃ → Hf(OMe)₃* + C₅H₅* wasn't searched here."], "whole_molecule": {"held_by": "no bond or hydrogen bond, going by distances", "shortest_distances_Å": {"its Hf to an inhibitor's C": 3.85}, "height_of_its_Hf_above_the_undisturbed_layer's_highest_heavy_atom_Å": 3.7, "bader_charge_of_the_bound_molecule_e": 0.0, "binding_energy_eV": {"r²SCAN+rVV10": -0.58, "rev-vdW-DF2": -0.47, "optB88-vdW": -0.7, "spread": "0.23 eV (40%)"}, "vibrations": "estimated", "desorption": {"log10_rate_constant_per_second": {"r²SCAN+rVV10": [12.7, "at once", "at once"], "rev-vdW-DF2": ["at once", "at once", "at once"], "optB88-vdW": [11.3, 12.6, "at once"]}}}, "fastest_reaction_by_r²SCAN+rVV10_at_250_C": {"equation": "HfCp(OMe)₃ → C₈H₁₃HfO₃* + H*, by C–H scission", "doubts": ["Some of these results are doubtful; see the notes after them."], "sort": "scission of one of its C–H bonds", "lengths_at_its_top_Å": {"C–H, parting": 1.88}, "barrier_eV": {"r²SCAN+rVV10": 2.92, "rev-vdW-DF2": 3.09, "optB88-vdW": 3.01, "spread": "0.17 eV (6%)"}, "top_eV": {"r²SCAN+rVV10": 2.34, "rev-vdW-DF2": 2.62, "optB88-vdW": 2.31, "spread": "0.31 eV (13%)"}, "reaction_energy_eV": {"r²SCAN+rVV10": 1.86, "rev-vdW-DF2": 2.17, "optB88-vdW": 1.86, "spread": "0.31 eV (17%)"}, "vibrations": "estimated", "log10_prefactor_per_second_at_250_C": 7.7, "notes_on_the_results": {"doubts": ["By r²SCAN+rVV10 at 250 °C its H could return within a second, so its rate holds only if that H is carried off.", "The search moved inhibitors by up to 2.6 Å across the face, and the energies include that. No barrier to those moves was calculated, so the layer may block more than this shows."]}}, "log10_rate_of_the_fastest_reaction_per_site_per_second": {"r²SCAN+rVV10": [-33.9, -28.8, -25.2], "rev-vdW-DF2": [-37.3, -31.5, -27.5], "optB88-vdW": [-33.6, -28.5, -25.0], "spread": [3.7, 3.0, 2.5]}}, "SiO₂": {"note": "These take the layer as given, though r²SCAN+rVV10 doesn't show it to stay at 150 or 250 or 350 °C.", "cell": "1.45 nm², with 126 atoms in the slab and its layer, 1×1 k-points and a cutoff of 540 eV", "not_searched": ["The clean face's reaction O–H* + HfCp(OMe)₃ → O–Hf(OMe)₃* + CpH wasn't searched here."], "whole_molecule": {"held_by": "bonding of its Hf to an inhibitor's O", "shortest_distances_Å": {"its Hf to an inhibitor's O": 2.47}, "height_of_its_Hf_above_the_undisturbed_layer's_highest_heavy_atom_Å": 0.1, "bader_charge_of_the_bound_molecule_e": 0.02, "binding_energy_eV": {"r²SCAN+rVV10": -0.86, "rev-vdW-DF2": -0.65, "optB88-vdW": -1.03, "HSE06-D3(BJ)": -0.75, "ωB97M-V": -0.93, "spread": "0.38 eV (44%)"}, "vibrations": "estimated", "desorption": {"log10_rate_constant_per_second": {"r²SCAN+rVV10": [12.6, "at once", "at once"], "rev-vdW-DF2": ["at once", "at once", "at once"], "optB88-vdW": [10.7, 12.8, "at once"], "HSE06-D3(BJ)": ["at once", "at once", "at once"], "ωB97M-V": [11.8, "at once", "at once"]}}}, "fastest_reaction_by_r²SCAN+rVV10_at_250_C": {"equation": "O–H* + HfCp(OMe)₃ → O–Hf(C₅H₅)(OMe)₂* + MeOH", "sort": "exchange of its OMe with the face's O–H", "lengths_at_its_top_Å": {"O–H, parting": 1.35, "H–O, forming": 1.09, "Hf–O, forming": 2.86}, "barrier_eV": {"r²SCAN+rVV10": 0.45, "rev-vdW-DF2": 0.52, "optB88-vdW": 0.52, "HSE06-D3(BJ)": 0.59, "ωB97M-V": 0.48, "spread": "0.14 eV (31%)"}, "top_eV": {"r²SCAN+rVV10": -0.42, "rev-vdW-DF2": -0.13, "optB88-vdW": -0.5, "HSE06-D3(BJ)": -0.16, "ωB97M-V": -0.44, "spread": "0.37 eV (88%)"}, "reaction_energy_with_the_by_product_in_the_gas_eV": {"r²SCAN+rVV10": -0.27, "rev-vdW-DF2": -0.05, "optB88-vdW": -0.37, "HSE06-D3(BJ)": -0.19, "ωB97M-V": -0.4, "spread": "0.35 eV (130%)"}, "desorption_barrier_of_the_by_product_eV": {"r²SCAN+rVV10": 0.36, "rev-vdW-DF2": 0.21, "optB88-vdW": 0.3, "HSE06-D3(BJ)": 0.16, "ωB97M-V": 0.37, "spread": "0.21 eV (58%)"}, "vibrations": "calculated and estimated", "log10_prefactor_per_second_at_250_C": 11.5}, "log10_rate_of_the_fastest_reaction_per_site_per_second": {"r²SCAN+rVV10": [-1.7, -2.5, -3.1], "rev-vdW-DF2": [-5.1, -5.3, -5.4], "optB88-vdW": [-0.6, -1.7, -2.4], "HSE06-D3(BJ)": [-4.7, -5.0, -5.2], "ωB97M-V": [-1.3, -2.3, -2.9], "spread": [4.5, 3.6, 3.0]}, "other_reactions": [{"equation": "[C₂H₃O₂]* + HfCp(OMe)₃ → OMe* + [C₂H₃O₂]Hf(C₅H₅)(OMe)₂, where the inhibitor's group is in square brackets", "r²SCAN+rVV10": {"reaction_energy_with_the_by_product_in_the_gas_eV": -0.41}}]}}, "precursor_on_a_layer_with_one_molecule_missing": {"W(110)": {"cell": "1.48 nm², with 154 atoms in the slab and its layer, 2×2 k-points and a cutoff of 540 eV", "not_searched": ["The clean face's reaction HfCp(OMe)₃ → Hf(OMe)₃* + C₅H₅* wasn't searched here."], "whole_molecule": {"held_by": "no bond or hydrogen bond, going by distances", "shortest_distances_Å": {"its H to an inhibitor's H": 2.38}, "height_of_its_Hf_above_the_undisturbed_layer's_highest_heavy_atom_Å": 3.7, "bader_charge_of_the_bound_molecule_e": 0.0, "binding_energy_eV": {"r²SCAN+rVV10": -0.48, "rev-vdW-DF2": -0.38, "optB88-vdW": -0.59, "spread": "0.21 eV (44%)"}, "vibrations": "estimated", "desorption": {"log10_rate_constant_per_second": {"r²SCAN+rVV10": ["at once", "at once", "at once"], "rev-vdW-DF2": ["at once", "at once", "at once"], "optB88-vdW": [12.6, "at once", "at once"]}}}, "fastest_reaction_by_r²SCAN+rVV10_at_250_C": {"equation": "HfCp(OMe)₃ → C₈H₁₃HfO₃* + H*, by C–H scission, where the product has changes beyond this equation (1 C–C bond formed with an inhibitor's C)", "doubts": ["Some of these results are doubtful; see the notes after them."], "sort": "scission of one of its C–H bonds", "lengths_at_its_top_Å": {"C–H, parting": 1.82}, "barrier_eV": {"r²SCAN+rVV10": 1.78, "rev-vdW-DF2": 2.01, "optB88-vdW": 2.0, "spread": "0.23 eV (13%)"}, "reaction_energy_eV": {"r²SCAN+rVV10": -0.48, "rev-vdW-DF2": -0.18, "optB88-vdW": -0.39, "spread": "0.30 eV (62%)"}, "vibrations": "estimated", "log10_prefactor_per_second_at_250_C": 7.7, "notes_on_the_results": {"doubts": ["Other bonds changed too, or an inhibitor was pushed up, and the energies include that."]}}, "log10_rate_of_the_fastest_reaction_per_site_per_second": {"r²SCAN+rVV10": [-21.6, -18.8, -16.8], "rev-vdW-DF2": [-25.5, -21.9, -19.5], "optB88-vdW": [-22.8, -19.8, -17.7], "spread": [3.9, 3.1, 2.7]}}, "SiO₂": {"note": "These take the layer as given, though r²SCAN+rVV10 doesn't show it to stay at 150 or 250 or 350 °C.", "cell": "1.45 nm², with 121 atoms in the slab and its layer, 1×1 k-points and a cutoff of 540 eV", "not_searched": ["The clean face's reaction O–H* + HfCp(OMe)₃ → O–Hf(OMe)₃* + CpH wasn't searched here."], "whole_molecule": {"held_by": "bonding of its O to the face's Si, bonding of its Hf to the face's O and bonding of its Hf to an inhibitor's O", "shortest_distances_Å": {"its Hf to an inhibitor's O": 2.38, "its Hf to the face's O": 2.37, "its O to the face's Si": 1.8}, "height_of_its_Hf_above_the_undisturbed_layer's_highest_heavy_atom_Å": -0.7, "bader_charge_of_the_bound_molecule_e": 0.0, "binding_energy_eV": {"r²SCAN+rVV10": -1.16, "rev-vdW-DF2": -0.9, "optB88-vdW": -1.28, "HSE06-D3(BJ)": -1.04, "ωB97M-V": -1.29, "spread": "0.39 eV (34%)"}, "vibrations": "estimated", "desorption": {"log10_prefactor_per_second_at_250_C": 22.9, "log10_rate_constant_per_second": {"r²SCAN+rVV10": [10.6, 12.9, "at once"], "rev-vdW-DF2": ["at once", "at once", "at once"], "optB88-vdW": [9.2, 11.8, "at once"], "HSE06-D3(BJ)": [12.0, "at once", "at once"], "ωB97M-V": [9.0, 11.7, "at once"]}}}, "fastest_reaction_by_r²SCAN+rVV10_at_250_C": {"equation": "O–H* + HfCp(OMe)₃ → O–Hf(C₅H₅)(OMe)₂* + MeOH", "sort": "exchange of its OMe with the face's O–H", "lengths_at_its_top_Å": {"O–H, parting": 1.09, "H–O, forming": 1.36, "Hf–O, forming": 2.38}, "barrier_eV": {"r²SCAN+rVV10": 0.54, "rev-vdW-DF2": 0.42, "optB88-vdW": 0.42, "HSE06-D3(BJ)": 0.41, "ωB97M-V": 0.65, "spread": "0.24 eV (44%)"}, "reaction_energy_with_the_by_product_in_the_gas_eV": {"r²SCAN+rVV10": -0.68, "rev-vdW-DF2": -0.61, "optB88-vdW": -0.89, "HSE06-D3(BJ)": -0.85, "ωB97M-V": -0.79, "spread": "0.28 eV (41%)"}, "desorption_barrier_of_the_by_product_eV": {"r²SCAN+rVV10": 0.58, "rev-vdW-DF2": 0.45, "optB88-vdW": 0.6, "HSE06-D3(BJ)": 0.41, "ωB97M-V": 0.6, "spread": "0.19 eV (33%)"}, "vibrations": "calculated and estimated", "log10_prefactor_per_second_at_250_C": 14.2}, "log10_rate_of_the_fastest_reaction_per_site_per_second": {"r²SCAN+rVV10": [2.3, 0.9, 0.0], "rev-vdW-DF2": [0.6, -0.5, -1.2], "optB88-vdW": [4.1, 3.2, 2.0], "HSE06-D3(BJ)": [2.4, 1.0, 0.1], "ωB97M-V": [2.5, 1.1, 0.2], "spread": [3.5, 3.7, 3.2]}, "other_reactions": [{"equation": "[C₂H₃O₂]* + HfCp(OMe)₃ → OMe* + [C₂H₃O₂]Hf(C₅H₅)(OMe)₂, where the inhibitor's group is in square brackets", "r²SCAN+rVV10": {"reaction_energy_with_the_by_product_in_the_gas_eV": -0.39}}]}}, "comparison": {"about": "These are calculated steps on ideal slabs, and no forecast of whether or where a film grows, even where the methods agree. A rule that we built on such steps called 22 of 50 published cases of selective deposition rightly (44%), where always saying “no selectivity” gets 25. What follows comes from the same states as the rates above. The precursor's uptake is how often an empty site gains it for at least a second. Where the bound molecule stays that long, every collision is assumed to count, less any that a calculated saddle before that state turns back. Otherwise it's the collisions times the chance of its likeliest reaction that leaves its central atom there. It has a range where a product can fall back or carry that atom off, or where the whole molecule, if it ignored its neighbours, would fill most sites but leaves within a second, as the further step that uses that state up takes a second or no time. Where r²SCAN+rVV10 has a by-product leave within that second, its calculated exit is the further step, and gives no range. By our own criterion the inhibitor stays where a lone molecule takes the layer's form within 100 s at 100 Pa, and then can't return to the gas within a second. A form that loses an H to a metal, or an acidic one to a bare metallic nitride's N or a metal's adsorbed O (whose hop to the metal is assumed), stays instead unless it's over 0.2 eV uphill in free energy, with that H adsorbed or gone as H₂ at 0.1 Pa, and always where we lack the H's energy. The layer is then taken to be complete, unless heat removes one of its molecules, or takes one over the top of a scission on a metal (other than a β hydrogen's), within a second, which may only thin it, and the precursor then has no rate. Nor has it where a form that wouldn't last crosses such a top, or loses one of two fragments other than H, sooner than it returns to the gas. Otherwise, where no form stays the surface is taken to be clean, though a few molecules may still break there, and where only another form does, whose layer wasn't calculated, the precursor has no rate. A layer is full by our own cut-off on what a further molecule gains, and a missing molecule's site is as it was before the inhibitor came. Further bonds, cross-links and reactions of a molecule's leftover ligands are left out, and only a few sorts of loss were searched. A form that has given off a by-product is assumed not to return, though on a hydroxylated oxide it might, by taking a neighbouring OH's proton.", "the_inhibitor's_fate": {"W(110)": {"note": "These leave out a possible way of decomposing, which wasn't searched.", "r²SCAN+rVV10": ["stays", "stays", "stays"], "rev-vdW-DF2": ["stays", "stays", "stays but may not fill its layer"], "optB88-vdW": ["stays", "stays", "stays"]}, "SiO₂": {"r²SCAN+rVV10": ["is thinned by heat", "is thinned by heat", "is thinned by heat"], "rev-vdW-DF2": ["is thinned by heat", "is thinned by heat", "is thinned by heat"], "optB88-vdW": ["is thinned by heat", "is thinned by heat", "is thinned by heat"], "HSE06-D3(BJ)": ["stays", "is thinned by heat", "is thinned by heat"], "ωB97M-V": ["is thinned by heat", "is thinned by heat", "is thinned by heat"]}}, "log10_of_the_precursor's_uptake_on_W(110)_over_that_on_SiO₂": {"without the inhibitor": {"r²SCAN+rVV10": [0.0, 0.0, 0.6], "rev-vdW-DF2": [0.0, 0.3, 1.6], "optB88-vdW": [0.0, 0.0, 0.1], "spread": [0.0, 0.3, 1.5]}}, "at_250_C": {"the inhibitor": "By r²SCAN+rVV10, on W(110) the inhibitor stays, and on SiO₂ it is thinned by heat. On W(110) the layer may decompose far sooner than calculated, by a scission that wasn't searched. On SiO₂ heat removes a better-held molecule of the layer in about 10^-3 s (C₂H₃O₂* + H* → AcOH, +1.6 eV), but that uses up the acidic H, and so only thins it. What that leaves can differ from the calculated gap. On SiO₂ H₂O removes a better-held molecule of the layer in very roughly 10^-2 s (C₂H₃O₂* + H₂O → AcOH + OH*, +0.1 eV). What that leaves can differ from the calculated gap.", "without the inhibitor": "By r²SCAN+rVV10, on W(110) the precursor binds by 3.9 eV and stays, and is assumed to be taken up at every collision, which is an upper limit, as any barrier on its way in is left out. On SiO₂ the precursor is taken up by reacting (O–H* + HfCp(OMe)₃ → O–Hf(C₅H₅)(OMe)₂* + MeOH), at about 10^4 s⁻¹. Its calculated uptake is within tenfold on the two by all 3 methods. It's over 1 s⁻¹ on both by all 3 methods."}}}